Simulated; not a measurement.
{"formula": "NH4NaLi2(SO4)2", "space_group": "C2", "property": "band gap", "method": {"name": "HSE06, without phonons or spin–orbit coupling, but for the values that name the coupling", "program": "dft"}, "notes": ["Coordinates of k are in the reciprocal axes of the conventional cell."], "structure": {"cell": {"a": 27.674, "b": 4.963, "c": 8.232, "beta": 91.26}, "sites": [["Na", "2a", 0, 0, 0], ["Na", "4c", 0.1281, 0.9951, 0.1539], ["Li", "4c", 0.064, 0.4637, 0.847], ["Li", "4c", 0.1194, 0.4604, 0.5213], ["Li", "4c", 0.1898, 0.95, 0.4959], ["N", "2b", 0, 0.027, 0.5], ["N", "4c", 0.2128, 0.4718, 0.8457], ["H", "4c", 0.0146, 0.9125, 0.5923], ["H", "4c", 0.0266, 0.1468, 0.4519], ["H", "4c", 0.1883, 0.6265, 0.8285], ["H", "4c", 0.2087, 0.3246, 0.7599], ["H", "4c", 0.2071, 0.3931, 0.9602], ["H", "4c", 0.2471, 0.5502, 0.8391], ["S", "4c", 0.0509, 0.4672, 0.2033], ["S", "4c", 0.1127, 0.9579, 0.7461], ["S", "4c", 0.2072, 0.4568, 0.3123], ["O", "4c", 0.0006, 0.3672, 0.1949], ["O", "4c", 0.0524, 0.7635, 0.1925], ["O", "4c", 0.065, 0.841, 0.7832], ["O", "4c", 0.0731, 0.3727, 0.359], ["O", "4c", 0.0779, 0.3476, 0.0667], ["O", "4c", 0.1074, 0.2518, 0.7159], ["O", "4c", 0.1312, 0.8292, 0.5961], ["O", "4c", 0.1473, 0.9106, 0.8817], ["O", "4c", 0.1813, 0.327, 0.4482], ["O", "4c", 0.1897, 0.7374, 0.2942], ["O", "4c", 0.1972, 0.3002, 0.1619], ["O", "4c", 0.2404, 0.956, 0.6531]], "relaxed_in": "r²SCAN", "starting_structure": "a measured one from the Crystallography Open Database"}, "values": {"band_gap_eV": 7.16, "gap_type": "indirect", "valence_top_at": "zone-boundary point k = (0.5, 0.5, 0)", "conduction_bottom_at": "Γ", "least_direct_gap_eV": 7.24, "least_direct_gap_at": "Γ", "band_gap_with_spin_orbit_eV": 7.16}, "ground_state": {"method": "r²SCAN", "program": "dft", "energy_above_hull_meV_per_atom": 0, "band_gap_eV": 5.96, "magnetic_order": "none"}, "notes_on_the_results": {"notes": ["Spin–orbit coupling doesn't change the gap in r²SCAN on this structure, and so is taken not to change HSE06's."], "on_the_method": {"known_error": "In our tests on 19 crystals other than halides to which it gave over 6 eV, HSE06 missed the measured gap, mostly an edge of absorption, by 0.65 eV on average, and was usually too narrow."}}, "run_times": {"this_property": ["HSE06 single point with band energies (54 atoms, 15 k-points, bands at 5 k-points): 51 s on 16 vCPUs (AMD EPYC).", "r²SCAN+SOC single point with band energies (54 atoms, 25 k-points, with a search for the band edges over many further k-points): 2.5 min on 16 vCPUs (AMD EPYC).", "Together these used 53 vCPU-minutes.", "Of these, the runs added for a study of the band edges with spin–orbit coupling (methods run: r²SCAN+SOC) used 40 vCPU-minutes.", "A calculation may also rest on runs that weren't added for it."]}}